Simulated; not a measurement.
{"property": "binding energies and charge levels of a defect pair", "host": "rutile GeO₂", "formula": "GeO2", "space_group": "P4_2/mnm", "defect": "Ga on a site of Ge next to an interstitial H", "symbol": "Ga_Ge–H_i", "method": "The defects' values and the gaps are calculated by DFT, and not measured. The main ones are the hybrid HSE06's, with PBE0's and r²SCAN's beside them where those were obtained. The program is the DFT code, a plane-wave PAW code, at 420 eV, with one mean-value k-point in each supercell. In every functional the cell is held at r²SCAN's lattice, and the host's sites and the distances between them are r²SCAN's. At each charge r²SCAN relaxed many starts in the small cell (sites, bonds made or broken, spins and random moves), and the best of those in the main cell. HSE06 then relaxed the best few at the charges that might be stable, with further starts where a carrier might settle on one atom. PBE0, whose gap is wider, relaxed HSE06's lowest states again. Charged cells have Kumagai and Oba's correction (Phys. Rev. B 89, 195205), by our own code, with the static permittivity. Band edges are the perfect crystal's in the same functional, a hybrid's from a coarse mesh plus r²SCAN's change to a fine one, and they aren't shifted to the measured gap. As a check of the size, r²SCAN's lowest structures were relaxed again in the large cell. There is no spin–orbit coupling, dispersion term or vibrational energy. Each run's spin is collinear and fixed. Open shells with no net spin were tried only on dangling bonds in a covalent crystal, or where some moments had turned over by themselves. Holes on separate anions were mostly tried only with parallel spins, so their net spin is undecided.", "known_error": "Against 60 measured levels of pairs, most of them in Si and none a deep one in an oxide, this method's HSE06 missed by 0.09 eV on average and by at most 0.42, so close levels or spins may be in the wrong order, and 14 of the 60 came out metastable or at or beyond a band's edge. Against 18 measured binding energies HSE06 missed by 0.21 eV on average and by at most 0.74, nearly always binding too strongly. Other functionals' values weren't checked against measurements. Levels in wide-gap oxides and nitrides are probably less sure, since they move with the share of exact exchange. The large cell moved about 95% of r²SCAN's levels and bindings by 0.09 eV or less, though it tends to move a layered host's further. Searching 61 defects again, with three times the random moves, found a lower state in HSE06 for 5 of them, by 0.2 to 0.5 eV, and at 7 of 183 stable charges.", "definitions": "The two parts are nearest neighbours of their kinds of site, and an interstitial lies beside its partner or on an atom beside it. A binding energy is the separate parts' energy less the pair's, so it's positive where they attract. At a fixed charge the parts share it in the cheapest way that their counted states allow, which may leave a hole (h⁺) or an electron (e⁻) to the crystal. At a given Fermi level each has its own stable charge, and electrons come and go at that level. A neutral defect is the lowest of its neutral state and its charged ones with their carriers given to the crystal, at the band's edge or self-trapped. Each charge has the lowest sites, shape and spin that were found for it, so a level may join states on unlike sites. Levels are thermodynamic. Stable charges, structures and unlabelled values are HSE06's. A level at or just beyond an edge is of a localised state, and may lie inside the real gap, above all where HSE06's is too narrow. Another functional's values are for the same charges, from its own valence band, and may lie outside its own gap. They're left out where no such state was obtained in it, or its lowest isn't counted. A state isn't counted if a carrier has over 30% of its weight spread on the far half of the atoms, so shallow, hydrogen-like levels are missing, and such a donor or acceptor shows as charged across the gap. Nor is one in which the host breaks down at an extreme charge, by joining its anions with more holes than the parts bring or by further atoms leaving their sites, though most that have a milder charge's shape do count, as do most pairs with v_O at +2. Such states weren't searched in full. A state's energy is its cell's less the perfect cell's, with its electrons exchanged at the valence band's top and no reservoir for its atoms. Its nearest atoms are in Å from its middle. An atom's moment is the spin in its share of the cell, which can be a neighbour's dangling bond's. A small v is a vacancy.", "notes_with_values_in_HSE06_unless_they_name_another_method": [], "band_gap_eV": {"HSE06": 3.74, "PBE0": 4.47, "r2SCAN": 2.52}, "binding_energies": {"at_fixed_charge": [{"reaction": "Ga_Ge(-1) + H_i(+1) → Ga_Ge–H_i(0)", "binding_eV": {"HSE06": 0.6, "PBE0": 0.6, "r2SCAN": 0.6, "r2SCAN_in_the_large_cell": 0.59}}], "by_fermi_level_in_HSE06": [{"fermi_level": "the valence band's top", "reaction": "Ga_Ge(0) + H_i(+1) + e⁻ → Ga_Ge–H_i(0)", "binding_eV": {"HSE06": 0.37}}, {"fermi_level": "mid-gap", "reaction": "Ga_Ge(-1) + H_i(+1) → Ga_Ge–H_i(0)", "binding_eV": {"HSE06": 0.6}}, {"fermi_level": "the conduction band's bottom", "reaction": "Ga_Ge(-1) + H_i(+1) → Ga_Ge–H_i(0)", "binding_eV": {"HSE06": 0.6}}], "between_neutral_defects_in_HSE06": {"binding_eV": {"HSE06": 4.11}, "with_their_carriers_in_the_crystal": ["H_i(+1)"]}}, "stable_charges_in_HSE06": [0], "charge_transition_levels": [], "parts_alone": {"Ga_Ge": {"stable_charges_in_HSE06": [0, -1], "charge_transition_levels": [{"transition": "(0/-1)", "above_valence_band_eV": {"HSE06": 0.23, "PBE0": 0.62}, "below_conduction_band_in_HSE06_eV": 3.51}]}, "H_i": {"stable_charges_in_HSE06": [1], "charge_transition_levels": []}}, "states": [{"method": "HSE06", "charge": 2, "stable_for_fermi_levels_eV": null, "net_spin_μB": 2, "structure": "One Ga lies on a 6-fold site of Ge, with 6 O at 1.86 to 2.05 Å and 1 H at 2.38 Å. One H lies between the sites, with 1 O at 0.98 Å. Those two atoms are 2.38 Å apart. Its largest moments, in μB, are 0.81 on O and 0.70 on O.", "energy_eV": {"HSE06": 496.481}, "of_which_Kumagai_Oba_correction_eV": 0.5}, {"method": "HSE06", "charge": 1, "stable_for_fermi_levels_eV": null, "net_spin_μB": 1, "structure": "One Ga lies on a 6-fold site of Ge, with 6 O at 1.86 to 2.08 Å and 1 H at 2.40 Å. One H lies between the sites, with 1 O at 0.98 Å. Those two atoms are 2.40 Å apart. Its largest moments, in μB, are 0.84 on O.", "energy_eV": {"HSE06": 495.89}, "of_which_Kumagai_Oba_correction_eV": 0.129}, {"method": "HSE06", "charge": 0, "stable_for_fermi_levels_eV": [0.0, 3.74], "net_spin_μB": 0, "structure": "One Ga lies on a 6-fold site of Ge, with 6 O at 1.88 to 2.07 Å and 1 H at 2.39 Å. One H lies between the sites, with 1 O at 0.98 Å. Those two atoms are 2.39 Å apart.", "energy_eV": {"HSE06": 495.873}, "of_which_Kumagai_Oba_correction_eV": 0, "nearest_atoms": ["Ga 0.10 -0.92 -0.76", "H -0.10 0.92 0.76", "O -0.73 0.17 0.79", "O 0.93 -1.74 -2.23", "O 0.91 -1.72 0.79", "O -1.35 -2.21 -0.69", "O -0.81 0.02 -2.19", "O 0.86 2.65 0.74", "O 1.44 0.53 -0.69", "O 1.42 0.49 2.16", "Ge -2.29 1.44 0.73", "O -1.35 2.24 2.16", "O -1.33 2.22 -0.69", "Ge 0.10 -0.91 2.22", "Ge 2.32 1.35 0.72"], "next_state_found": {"method": "HSE06", "higher_by_eV": {"HSE06": 0.1}, "net_spin_μB": 0, "structure": "One H lies between the sites, with 1 O at 0.98 Å. One Ga lies on a 6-fold site of Ge, with 6 O at 1.85 to 2.12 Å and 1 H at 2.25 Å. Those two atoms are 2.25 Å apart."}}], "search": {"charges_tried": [-2, -1, 0, 1, 2], "r2SCAN_relaxations_in_the_small_cell": 287, "r2SCAN_relaxations_in_the_main_cell": 14, "HSE06_relaxations": 11}, "host_crystal": {"lattice": "relaxed in r²SCAN", "primitive_cell_Å": ["0.0000 0.0000 2.8698", "4.4105 0.0000 0.0000", "0.0000 4.4105 0.0000"], "atoms_Å": ["Ge 0.0000 0.0000 0.0000", "Ge 2.2052 2.2052 1.4349", "O 1.3496 1.3496 0.0000", "O 3.0609 3.0609 0.0000", "O 0.8556 3.5549 1.4349", "O 3.5549 0.8556 1.4349"], "static_permittivity_in_r2SCAN_xx_yy_zz": [14.1, 14.1, 10.4], "supercells": {"small": {"atoms": 84, "nearest_image_Å": 9.7}, "main": {"atoms": 144, "nearest_image_Å": 12.3, "matrix": [[3, 0, 2], [-3, 2, 0], [-3, 0, 2]], "k_point": [0.23, -0.23, 0.25]}, "large": {"atoms": 360, "nearest_image_Å": 16.4}}}, "run_times": ["search of many r²SCAN relaxations, four at a time, in the small cell, 8 runs (84 to 85 atoms): 512 to 1,350 s each on 16 vCPUs (AMD EPYC).", "r²SCAN relaxation, in the main cell, 15 runs: 38 to 267 s each on 8 vCPUs (AMD EPYC).", "HSE06 band edges, in the primitive cell (6 atoms): 9 s on 32 vCPUs (AMD EPYC).", "r²SCAN band edges, in the primitive cell, 2 runs (6 atoms): 5 to 11 s each on 32 vCPUs (AMD EPYC).", "HSE06 relaxation, in the main cell, 12 runs: 5 to 19 s each on one H100.", "r²SCAN relaxation, in the large cell, 2 runs: 5 to 6 s each on one H100.", "PBE0 relaxation, in the main cell, 3 runs: 5 to 8 s each on one H100.", "PBE0 band edges, in the primitive cell (6 atoms): 12 s on 32 vCPUs (AMD EPYC)."]}